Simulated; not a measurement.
{"formula": "BeSnAs2", "space_group": "I-42d", "property": "infrared spectrum", "method": {"name": "r²SCAN, from the harmonic vibrations at Γ and the Born charges", "program": "dft", "known_error": "In our tests of r²SCAN on 200 measured infrared and Raman lines of 41 crystals, half of the frequencies were within 1.6% and nine in ten within 7%, soft ones worst, but no intensity was compared with a measurement."}, "notes": ["By symmetry, the optical modes are A1 + 3B1, seen in Raman spectra alone; 3B2 + 6E, seen in both Raman and infrared spectra; and 2A2, seen in neither.", "The lines are at their harmonic, transverse frequencies. Stability away from Γ wasn't calculated. Only some are described one by one, mostly the strongest. Intensities are areas, averaged over directions and for a mole of the formula as it's written. A relative one has the largest as 100, and is null where symmetry forbids the line. Brackets give the direction of the field that is absorbed. Only the main shares of the kinetic energy are given. A line with no motion named may still stretch bonds.", "The values leave out spin–orbit coupling.", "The remaining notes are on the crystal's structure and ground state.", "With spin–orbit coupling a gap in r²SCAN is usually too narrow, so it needn't be nearer the real one than the gap without."], "values": {"infrared_active_lines": 9, "strongest_line_cm-1": 483, "its_intensity_km_per_mol": 343, "total_intensity_km_per_mol": 885, "highest_polar_longitudinal_frequency_cm-1": 526, "lines": [{"frequency_cm-1": 84, "symmetry": "E (⊥ c)", "relative_intensity": 0, "raman_active": true, "kinetic_energy": "Sn 58%, As 41%"}, {"frequency_cm-1": 121, "symmetry": "B2 (∥ c)", "relative_intensity": 9, "raman_active": true, "kinetic_energy": "As 63%, Sn 30%"}, {"frequency_cm-1": 138, "symmetry": "E (⊥ c)", "relative_intensity": 10, "raman_active": true, "kinetic_energy": "As 81%"}, {"frequency_cm-1": 223, "symmetry": "E (⊥ c)", "relative_intensity": 4, "raman_active": true, "kinetic_energy": "As 53%, Sn 45%"}, {"frequency_cm-1": 229, "symmetry": "E (⊥ c)", "relative_intensity": 28, "raman_active": true, "kinetic_energy": "As 59%, Sn 41%"}, {"frequency_cm-1": 232, "symmetry": "B2 (∥ c)", "relative_intensity": 11, "raman_active": true, "kinetic_energy": "As 72%, Sn 28%"}, {"frequency_cm-1": 445, "symmetry": "E (⊥ c)", "relative_intensity": 18, "raman_active": true, "kinetic_energy": "Be 96%", "motion": "stretches Be–As"}, {"frequency_cm-1": 483, "symmetry": "E (⊥ c)", "relative_intensity": 100, "raman_active": true, "kinetic_energy": "Be 92%", "motion": "stretches Be–As"}, {"frequency_cm-1": 512, "symmetry": "B2 (∥ c)", "relative_intensity": 78, "raman_active": true, "kinetic_energy": "Be 89%", "motion": "stretches Be–As"}, {"frequency_cm-1": 517, "symmetry": "B1", "relative_intensity": null, "raman_active": true, "kinetic_energy": "Be 97%", "motion": "stretches Be–As"}], "all_absorbing_lines_cm-1": [84, 121, 138, 223, 229, 232, 445, 483, 512], "their_relative_intensities": [0, 9, 10, 4, 28, 11, 18, 100, 78]}, "structure": {"cell": {"a": 5.613, "c": 11.293}, "sites": [["Be", "4a", 0, 0, 0], ["Sn", "4b", 0, 0, 0.5], ["As", "8d", 0.1974, 0.25, 0.125]], "relaxed_in": "r²SCAN", "starting_structure": "a calculated one from the Materials Project"}, "ground_state": {"method": "r²SCAN", "program": "dft", "energy_above_hull_meV_per_atom": 0, "magnetic_order": "none"}, "notes_on_the_results": {"notes": ["The Born charges, as means over directions and each element's atoms, are 1.19 for Be, 2.29 for Sn and −1.74 for As.", "The remaining notes are on the crystal's structure and ground state.", "At its size, the gap in r²SCAN is typically 20 to 40% too narrow, by our tests, and can be under half the real one."]}, "run_times": {"this_property": ["r²SCAN DFPT Γ-point phonons, permittivity and Born charges with their ground state (8 atoms, 147 k-points, 1,560-point k-mesh for the field's response in a reduced basis): 19 min on 16 vCPUs (AMD EPYC)."]}}